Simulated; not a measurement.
{"formula": "V3Rh2", "space_group": "I4/mmm", "property": "plasma frequency and Fermi velocity", "method": {"name": "r²SCAN", "program": "The DFT code and BoltzTraP2 26.3.1", "known_error": "In our tests on 28 metals, its plasma frequencies missed the measured ones by 13% in the median and were mostly too high, most of all in the magnets Fe and FeSn, at 1.7 and 2.6 times the measured."}, "notes": ["BoltzTraP2 interpolated the bands from 5152 irreducible k-points. The sums over the Fermi surface are at 300 K, without spin–orbit coupling. The plasma frequency is Drude's, unscreened. All electrons are taken to have one mean free path λ, which isn't calculated. Correlations that make electrons heavier are left out."], "structure": {"cell": {"a": 2.945, "c": 15.566}, "sites": [["V", "2a", 0, 0, 0], ["V", "4e", 0, 0, 0.4039], ["Rh", "4e", 0, 0, 0.1859]], "relaxed_in": "r²SCAN", "starting_structure": "a calculated one from the Open Quantum Materials Database"}, "values": {"plasma_frequency_eV": 4.25, "rms_fermi_velocity_1e5_m_per_s": 2.89, "resistivity_times_mean_free_path_1e-16_ohm_m2": 8.84, "lowest_plasma_frequency_eV": 3.23, "highest_plasma_frequency_eV": 4.68, "resistivity_times_mean_free_path_along_best_axis_1e-16_ohm_m2": 7.65, "resistivity_times_mean_free_path_along_worst_axis_1e-16_ohm_m2": 12.8}, "ground_state": {"method": "r²SCAN", "program": "dft", "energy_above_hull_meV_per_atom": 110, "magnetic_order": "none"}, "notes_on_the_results": {"notes": ["The plasma frequency is 4.68 eV in the ab plane and 3.23 along c, with a root mean square of 4.25. On their own k-mesh, these sums have 1.11 states per eV and atom at the Fermi level.", "The resistivity times λ is 7.65 × 10⁻¹⁶ Ω m² in the ab plane and 12.8 along c, with a harmonic mean of 8.84."]}, "run_times": {"this_property": ["r²SCAN single point with band energies, 6 runs (5 atoms, 675 k-points): from 7 s (bands at 106 k-points) to 24 s (bands at 320 k-points) on 4 vCPUs (Intel Xeon), summing to 96 s.", "r²SCAN single point with band energies, 5 runs (5 atoms, 675 k-points): from 11 s (bands at 684 k-points) to 17 s (bands at 1,872 k-points) on 16 vCPUs (Intel Xeon), summing to 70 s.", "BoltzTraP2, band interpolation and Boltzmann transport, 4 runs (5 atoms, 6 bands): from 9 s (273 irreducible k-points) to 35 s (1,872 irreducible k-points) on 4 vCPUs (AMD EPYC), summing to 63 s.", "BoltzTraP2, band interpolation and Boltzmann transport (5 atoms, 6 bands, 5,152 irreducible k-points): 1.9 min on 32 vCPUs (AMD EPYC).", "Together these used 90 vCPU-minutes."]}}